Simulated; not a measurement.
{"material": "amorphous W₇₀Si₂₀P₁₀", "nominal_atomic_percent": {"P": 10.0, "Si": 20.0, "W": 70.0}, "how_its_cells_were_made": "The learned potential PET-MAD-S 1.6 cooled 6 melts of about 100 atoms (starting temperature 2900 to 3000 K) at 31 to 34 K/ps, with its pressure corrected to DFT's, to 45% of their starting temperature, and then to 300 K in a few ps. VASP, in r²SCAN at one k-point, without spin, then relaxed each glass's atoms and volume at 0 K. So fast a quench leaves more disorder than a real glass has, and the composition may really crystallise or unmix.", "cell": "Number 5 of 6. One cell's values scatter about the glass's.", "atoms_in_the_cell": {"P": 10, "Si": 20, "W": 70}, "structure": {"method": "A learned potential's quench, relaxed in r²SCAN by VASP.", "cubic_cell_side_angstrom": 11.501, "positions_angstrom": {"P": [[11.34, 7.8, 0.73], [6.38, 2.65, 11.1], [2.8, 5.68, 0.64], [8.46, 4.36, 10.53], [6.73, 11.4, 9.31], [2.52, 4.95, 3.64], [4.77, 6.55, 9.83], [10.16, 10.82, 6.56], [3.64, 6.41, 6.01], [7.18, 5.22, 5.95]], "Si": [[8.06, 6.93, 1.02], [9.85, 2.76, 7.85], [1.69, 5.23, 8.66], [9.85, 6.15, 6.94], [6.0, 9.15, 7.56], [1.29, 9.03, 8.32], [4.34, 9.71, 0.73], [1.05, 10.38, 4.5], [1.23, 7.85, 3.64], [10.62, 0.5, 9.2], [3.47, 3.56, 8.96], [9.62, 7.47, 10.06], [0.95, 1.71, 11.28], [9.24, 10.04, 1.41], [4.74, 2.63, 6.51], [7.72, 0.35, 5.07], [3.26, 0.92, 2.07], [5.33, 8.63, 2.84], [3.97, 11.12, 10.08], [1.56, 2.0, 6.0]], "W": [[10.68, 5.06, 9.09], [5.12, 4.7, 4.99], [7.43, 2.57, 6.35], [4.66, 4.8, 2.38], [3.43, 1.86, 10.87], [9.29, 4.13, 5.36], [3.66, 10.05, 7.81], [2.76, 4.22, 6.64], [3.31, 1.22, 7.99], [9.92, 10.9, 3.98], [1.3, 4.24, 10.87], [2.53, 8.73, 5.74], [5.46, 4.98, 7.92], [0.12, 9.72, 2.19], [0.9, 1.05, 3.25], [5.45, 9.01, 9.98], [0.71, 5.71, 2.07], [10.19, 2.71, 10.47], [5.25, 9.94, 5.11], [2.72, 8.89, 10.4], [1.47, 11.28, 9.45], [7.14, 3.57, 3.53], [8.01, 4.45, 8.24], [10.17, 5.6, 0.31], [0.12, 4.26, 6.69], [5.83, 2.31, 8.86], [9.3, 5.01, 2.77], [6.95, 4.74, 0.96], [2.25, 7.98, 1.29], [5.96, 0.22, 0.03], [5.64, 1.57, 4.38], [10.59, 1.58, 5.8], [3.68, 7.13, 3.75], [5.36, 11.06, 2.68], [0.78, 6.92, 7.02], [1.88, 10.9, 0.55], [10.36, 8.5, 7.9], [11.1, 6.06, 4.56], [1.06, 11.12, 6.86], [11.0, 9.75, 10.63], [8.56, 7.01, 5.0], [8.5, 0.63, 7.83], [3.27, 2.7, 4.18], [4.89, 7.09, 0.75], [0.45, 3.6, 4.04], [5.31, 2.3, 1.71], [2.45, 3.34, 1.67], [6.97, 9.16, 0.93], [0.96, 2.52, 8.69], [9.57, 7.86, 2.66], [7.15, 6.48, 10.26], [8.1, 9.64, 6.3], [5.92, 7.41, 5.71], [4.61, 4.32, 11.06], [8.44, 2.59, 0.96], [8.72, 0.01, 10.86], [2.97, 9.97, 3.0], [9.62, 2.15, 3.47], [10.68, 0.61, 1.23], [8.11, 9.32, 9.41], [0.74, 7.12, 10.02], [7.79, 0.47, 2.33], [6.66, 6.57, 3.08], [5.75, 0.25, 6.94], [7.66, 9.39, 3.7], [7.77, 7.2, 7.79], [3.27, 0.17, 5.24], [10.9, 8.64, 5.21], [11.2, 3.21, 1.49], [3.28, 7.31, 8.15]]}}, "density": {"method": "The volume that VASP's r²SCAN gave after the learned potential's quench.", "known_error": "Against 31 measured amorphous metals it was 3% high on average, and its root-mean-square error in a change was 9%.", "g_per_cm3": 15.0}, "resistivity": {"method": "Calculated by the Kubo–Greenwood formula, in r²SCAN without spin, by our plane-wave PAW DFT code, at 500 eV on a shifted 3×3×3 mesh. The formula's delta function is broadened to a half-width of 0.1 eV at 1/e of its height. The conductivity is averaged over the axes. The structure is VASP's relaxed one, with no thermal motion, so the temperature enters only by the Fermi function. Spin–orbit coupling, localisation beyond the cell, and a real sample's impurities, voids and surfaces are left out.", "known_error": "It narrowly missed our bar on 93 measured amorphous metals with under 40% of Mn, Fe and Co. It was about 10% low on average, and the root-mean-square error of the logarithm was 26% (32% among films), against 53% for one constant. By a split made afterwards, the 71 that are based on transition metals give 21% against 28%, with 83% of clearly different pairs in the right order, where our bar is 85%. All ten that measure over 300 µΩ cm came out at 0.4 to 0.7 of that. Only one of the 93 held nitrogen, and none was a boride or phosphide of an early transition metal.", "cautions": ["Some of these results are doubtful; see the notes after them."], "at_300_k_microohm_cm": 169.0, "at_other_broadenings_microohm_cm": {"0.05 eV": 189.0, "0.2 eV": 160.0, "0.4 eV": 157.0}, "notes_on_the_results": {"cautions": ["In this cell, the program found no broadening at which the conductivity is level at 300 K.", "Among the checked alloys that were calculated at 100 to 200 µΩ cm, one constant did as well as this method (22%), so a small difference from another such alloy may not be real."]}}, "density_of_states": {"method": "Our sums over the same levels, in r²SCAN without spin, by our plane-wave PAW DFT code, each broadened by exp(−x²/s²) with s = 0.15 eV, and counting both spins.", "known_error": "It wasn't checked against measurements. A measured Sommerfeld coefficient is larger than the bare one, by the electrons' coupling to vibrations and spins.", "at_the_fermi_level_per_ev_and_atom": 0.53}, "run_times": ["r²SCAN ground state and Kubo–Greenwood sums in our DFT code (100 atoms): 205 s on 16 vCPUs (AMD EPYC)."]}